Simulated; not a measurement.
{"formula": "LaFeSi2", "space_group": "Cmcm", "property": "electric field gradients and quadrupole couplings", "method": {"name": "r²SCAN", "program": "dft", "known_error": "In our tests on 74 crystals, none a known magnet or with a U, 83 quadrupole couplings lay typically 10% from the measured ones, but small ones can be far off, and in four salts with nearly degenerate d orbitals Fe's Mössbauer splittings were mostly 1.6 to 3 times too large."}, "notes": ["The gradients are for atoms at rest. Vzz is the tensor's principal value of largest size. A coupling is the size of eQVzz/h, for the isotope's tabulated quadrupole moment Q (Stone, IAEA, INDC(NDS)-0833, 2021). A site's number counts its element's sites in the structure's order.", "The gradients are those of the magnetic state, whose order, uneven filling of the orbitals or slight distortion can give a site a gradient or an asymmetry that the structure's symmetry forbids. Where it makes a site's atoms differ, the largest is given. An NQR line leaves out the hyperfine field of that order, which would split it.", "The remaining notes are on the crystal's structure and ground state.", "r²SCAN puts the magnetic metals Cr, Fe and Co too low in energy beside many of their compounds, so one that has been made can seem unstable, most of all where that element is among its competing phases.", "r²SCAN can give a metal moments that are too large, or that the real one lacks, and can choose the wrong order."], "caution": "Some of these results are doubtful; see the notes after them.", "values": {"sites": {"La": {"Vzz_1e21_V_per_m2": -3.44, "asymmetry": 0.82, "Vzz_axis": "along b", "isotope": "139La", "quadrupole_coupling_size_MHz": 17.1, "highest_NQR_line_MHz": 3.41}, "Fe": {"Vzz_1e21_V_per_m2": -1.36, "asymmetry": 0.45}, "Si1": {"Vzz_1e21_V_per_m2": 4.59, "asymmetry": 0.28}, "Si2": {"Vzz_1e21_V_per_m2": -3.38, "asymmetry": 0.3}}}, "structure": {"cell": {"a": 4.224, "b": 17.221, "c": 4.092}, "sites": [["La", "4c", 0, 0.1051, 0.25], ["Fe", "4c", 0, 0.7498, 0.25], ["Si", "4c", 0, 0.3158, 0.25], ["Si", "4c", 0, 0.4632, 0.25]], "relaxed_in": "r²SCAN", "starting_structure": "a calculated one from the Materials Project"}, "ground_state": {"method": "r²SCAN", "program": "dft", "energy_above_hull_meV_per_atom": 3, "magnetic_order": "antiferromagnetic"}, "notes_on_the_results": {"notes": ["At Fe, Si1 and Si2, a coarser mesh of k-points may change the gradient by up to a quarter, or by 0.04 × 10²¹ V/m² where it is small.", "Where the asymmetry is near 1, Vzz's sign and axis say little.", "The remaining notes are on the crystal's structure and ground state.", "An estimate puts this formula's other structure higher. It rests on a stored DFT result in the DFT code's r²SCAN.", "In its magnetic order, a distortion strains the crystal by up to 0.8%, which is averaged out in the structure that is given."]}, "run_times": {"this_property": ["r²SCAN single point with electric field gradients, 2 runs (16 atoms, spin-polarised): 2.4 min (350 k-points) and 4.4 min (726 k-points) on 16 vCPUs (Intel Xeon)."]}}